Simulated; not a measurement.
{"step": "SiH2SiH2* → 2 SiH2*", "covered_by": "PF3*, 3 in the cell, or 2.9 a nm²", "face": "δ-Ni₂Si(100)", "about": "Part of a network of reactions for the thermal atomic layer deposition of Ni2Si on itself. The slab was cut from the crystal at rev-vdW-DF2's lattice (a = 5.016, b = 3.715, c = 7.040 Å), and is 6.9 Å thick, with its lowest 44% of atoms held and Ni outermost. In rev-vdW-DF2 it had the lowest surface energy, by only 1 to 3%, of 57 endings of 9 low-index faces that aren't polar, each in its smallest cell, at chemical potentials midway between those of the film's equilibria with its two neighbouring solids. In rev-vdW-DF2's tests of this slab with Cl, CO and an adatom, a finer k-mesh than the energies' moved an energy of adsorption by up to 0.007 eV (0.5%), a wider cell (where the site was the same) by 0.009 eV (0.7%), and more held layers by 0.07 eV (5.0%), where the percentages are of those energies' mean size. The film is taken to be this form of the crystal, though it may grow in another, or be amorphous.", "method": "Plane-wave PAW DFT in our DFT code. rev-vdW-DF2 made the structures and vibrations, from starts that learned potentials proposed, and r²SCAN+rVV10, optB88-vdW and RPBE are single points on those structures. optB88-vdW is close kin to rev-vdW-DF2, so their agreement shows little. RPBE has no dispersion, so it binds large fragments too weakly, to the slab and to each other. A star marks what is adsorbed. Energies are electronic, with no zero-point energy unless they say so. PET-MAD ran with D3 dispersion. The slab is Ni48Si24, with its lowest 32 atoms held, in a cell of 1.05 nm² by 22.5 Å, with a dipole correction. Its k-mesh is 2×2 shifted for structures and 3×3 for energies, which are extrapolated from a Gaussian smearing of 0.2 eV. Each energy had a search for lower electronic states. rev-vdW-DF2's also tested for a magnet, and the other methods have spin only where it found one. In a bond or a structure the slab's atoms are marked (s) and the layer's (l), and z is from the slab's highest atom under the layer alone. Atoms count as bonded within 1.22 times the sum of their covalent radii plus 0.1 Å, and hollows of different stacking aren't told apart. Wavenumbers are with the slab held still, so by the reduced mass the stretch of a bond to one of its atoms is too low, by up to about half where that atom is much the lighter. The layer is held still too, so the stretch of a heavy atom's bond to one of its light atoms can be several times too low. The layer's copies are spectators, and whatever the equation names is added to them. Every structure has that same count, which stay whole on the slab but are arranged anew, and its energy is taken against the layer alone, as its own search arranged it, which needn't be the lowest way. What is added can squeeze the spectators into the rest of a small cell, which can cost more than on a wide face at this coverage. Only a metal atom that is added, bare or in a complex, may bond to spectators, and not if one of its ligands is their like. Any other bond to one counts as another species, and so as another step. Whether such a layer would form, or last at a process's temperature, isn't tested here. Each reactant and product is at its lowest found, in a cell of its own with the whole layer.", "the_layer_alone_in_rev-vdW-DF2": {"copies_by_their_bonds": {"P to 1 Ni": 3}}, "search": "The learned potential PET-MAD began 18 scans and 40 guesses with the bonds half made, tried tops in 80 further arrangements of the spectators, and refined the lowest. DFT tried 3 of its lowest paths, and a lower one may exist. Moves between sites, of the spectators too, are taken to be faster than the step.", "known_errors": ["Against 15 barriers of small molecules on Ru, Rh, Ir and NiAl, derived from measurements (three are those of functionals that match molecular beams, one of them RPBE), the mean absolute error was 0.41 eV (46% of the mean size) in rev-vdW-DF2, 0.50 (55%) in r²SCAN+rVV10, 0.35 (39%) in optB88-vdW and 0.16 (18%) in RPBE. On average rev-vdW-DF2 put the 7 from the gas 0.56 eV (77%) too low, the 5 splittings on the surface 0.29 eV (31%) too low and the 3 recombinations 0.28 eV (22%) too high. In rev-vdW-DF2, 29 differences between them of over 0.2 eV (0.87 on average) were 58% off, and 86% had the right sign. So rev-vdW-DF2 missed our pass mark (0.2 eV and 25%, with differences under 50% off and 85% right in sign). RPBE met it. Trends between faces are barely tested. No measured case had a halogen, a precursor or a large ligand, or was on Mo or a silicide.", "That check is of clean faces. Among spectators only two values were checked, water's binding among O on Ru and CO's barrier to burning among O on Rh (with 0.44 of a layer, against the measured 0.5), and the mean absolute error was 0.18 eV (20% of the mean size) in rev-vdW-DF2, 0.33 (37%) in r²SCAN+rVV10, 0.18 (21%) in optB88-vdW and 0.27 (30%) in RPBE. These are too few for a pass.", "A lower arrangement may exist. A fragment that is no step's reactant has seldom had such a start.", "Of 161 random states and tops on covered faces, a search twice as long from another seed found one lower by over 0.1 eV for 29 (18%), by 1.12 eV at most, and only a higher one for 25. It found one for 1 of the 2 that had none.", "In 14 random cases with no spin in the narrower cells, VASP's r²SCAN+rVV10 gave the saddles' heights over their two ends within 0.008 eV of this program's on average (1.0% of their mean size), and 0.04 eV at worst."], "outcome": "The top is a saddle that was converged on DFT's forces, with a negative curvature along its mode. DFT relaxations from its two sides gave the structures before and after it. Those could stop at 0.05 eV/Å, so either may be a shelf and no true minimum. The Si–Si distance is already 2.95 Å in the minimum before this saddle, which is past what counts as a bond. ", "top_above_the_reactants_eV": {"covered": {"rev-vdW-DF2": 0.96, "r²SCAN+rVV10": 0.98, "optB88-vdW": 0.96, "RPBE": 1.09, "range": "0.13 eV, 13% of their mean size (0.02 eV without RPBE)"}, "clean": {"rev-vdW-DF2": 0.53, "r²SCAN+rVV10": 0.48, "optB88-vdW": 0.58, "RPBE": 0.58}}, "top_above_the_products_eV": {"covered": {"rev-vdW-DF2": 0.78, "r²SCAN+rVV10": 0.89, "optB88-vdW": 0.65, "RPBE": 0.88, "range": "0.24 eV, 30% of their mean size (0.24 eV without RPBE)"}, "clean": {"rev-vdW-DF2": 0.47, "r²SCAN+rVV10": 0.54, "optB88-vdW": 0.39, "RPBE": 0.42}}, "reaction_energy_eV": {"covered": {"rev-vdW-DF2": 0.18, "r²SCAN+rVV10": 0.09, "optB88-vdW": 0.31, "RPBE": 0.21, "range": "0.22 eV, 111% of their mean size (0.22 eV without RPBE)", "signs": "agree"}, "clean": {"rev-vdW-DF2": 0.06, "r²SCAN+rVV10": -0.06, "optB88-vdW": 0.18, "RPBE": 0.16}}, "rise_of_the_top_from_the_clean_face_eV": {"rev-vdW-DF2": 0.7, "r²SCAN+rVV10": 0.86, "optB88-vdW": 0.55, "RPBE": 1.04, "range": "0.49 eV, 62% of their mean size (0.31 eV without RPBE)", "signs": "agree"}, "rates": {"about": "By transition-state theory, at kT/h over the highest in free energy of the top and the two sides, with no tunnelling, diffusion or count of equivalent paths. Where two fragments meet, a constant is per site, and is to be multiplied by both coverages. The adsorbate's atoms vibrate harmonically on a rigid slab, with imaginary modes and those under 50 cm⁻¹ raised to that, which understates the entropy of what is loosely bound. They leave out the layer's own vibrations and the entropy of its arrangements.", "°C": [200, 300, 400], "forward": {"rev-vdW-DF2_zero_point_change_to_the_top_eV": -0.01, "rev-vdW-DF2_prefactor_over_the_top_at_300_°C_per_s": "1.0e+13", "log10_rate_constant_per_s": {"rev-vdW-DF2": [2.9, 4.7, 6.0], "r²SCAN+rVV10": [2.6, 4.5, 5.8], "optB88-vdW": [2.9, 4.7, 6.0], "RPBE": [1.4, 3.5, 4.9], "range": [1.5, 1.2, 1.1], "range_without_RPBE": [0.3, 0.2, 0.2]}}, "backward": {"rev-vdW-DF2_zero_point_change_to_the_top_eV": 0.02, "rev-vdW-DF2_prefactor_over_the_top_at_300_°C_per_s": "6.7e+12", "log10_rate_constant_per_s": {"rev-vdW-DF2": [4.3, 5.8, 6.9], "r²SCAN+rVV10": [3.2, 4.9, 6.1], "optB88-vdW": [5.7, 7.0, 7.9], "RPBE": [3.2, 4.9, 6.1], "range": [2.5, 2.1, 1.8], "range_without_RPBE": [2.5, 2.1, 1.8]}}}, "in_rev-vdW-DF2": {"apart": {"SiH2SiH2*": "Si to 2 Ni and 1 Si (×2); H to 1 Ni (×2)", "SiH2*": "Si to 3 Ni and 2 Si; H to 1 Ni"}, "along_the_path": {"before": {"eV_against_the_top_on_the_structures_mesh": -0.72, "parting_Si1–Si4_Å": 2.95, "bonded": "Si to 3 Ni; H to 1 Ni; Si to 2 Ni"}, "top": {"eV_against_the_top_on_the_structures_mesh": 0.0, "parting_Si1–Si4_Å": 4.38, "bonded": "Si to 3 Ni and 2 Si; H to 1 Ni; Si to 1 Ni and 1 Si"}, "after": {"eV_against_the_top_on_the_structures_mesh": -0.03, "parting_Si1–Si4_Å": 4.92, "bonded": "Si to 3 Ni and 2 Si; H to 1 Ni; Si to 1 Ni and 1 Si"}}, "at_the_top": {"bonds_to_the_slab_Å": {"Si1–Ni(s)": [2.24, 2.29, 2.45], "Si1–Si(s)": [2.87, 2.9], "H3–Ni(s)": [1.63], "Si4–Ni(s)": [2.15], "Si4–Si(s)": [2.65]}, "own_bonds_Å": {"Si1–H2": 1.5, "Si1–H3": 1.64, "Si4–H5": 1.49, "Si4–H6": 1.49}, "bader_charge_e": 0.59, "bader_charges_e": {"Si1": 1.34, "H2": -0.62, "H3": -0.5, "Si4": 1.62, "H5": -0.63, "H6": -0.62}, "work_function_eV": {"the_layer_alone": 5.45, "with_it": 5.27}, "wavenumbers_cm-1": "61i 117 146 243 285 342 388 451 483 499 508 681 921 1182 1529 2093 2146 2176", "to_the_nearest_spectators_Å": ["H6–F(l) 2.55", "H5–P(l) 3.00", "Si4–F(l) 3.37"], "structure_Å": "Si1 0.00 0.00 1.01; H2 -0.78 -1.00 1.82; H3 1.52 -0.32 1.56; Si4 1.27 4.18 1.31; H5 2.13 3.43 2.27; H6 0.51 5.22 2.06; Ni(s) -0.03 -0.05 -1.43; Si(s) -2.24 0.37 -0.74; Si(s) 0.49 -2.26 -0.74; Ni(s) -0.61 1.91 0.01; Ni(s) 1.97 -0.63 0.02; Si(s) 2.62 5.43 -0.60; Ni(s) 1.03 3.73 -0.78; F(l) -1.95 5.60 2.61; P(l) 4.22 1.34 1.74; F(l) 3.57 6.00 2.97"}}, "run_times": ["a search for a fragment's layers with the learned potential PET-MAD (120 atoms): 4,139 s on 16 vCPUs (AMD EPYC).", "anneals by molecular dynamics, and relaxations with a learned potential, and not DFT (84 atoms): 119 s on one shared H100.", "relaxations with a learned potential, and not DFT (84 atoms): 1 s on one shared H100.", "rev-vdW-DF2 relaxation of a slab in our DFT code, 5 runs (84 atoms): 105 to 266 s each on 16 vCPUs (AMD EPYC, Intel Xeon).", "rev-vdW-DF2 single point on a slab in our DFT code, with a search for lower electronic states, 3 runs (84 to 90 atoms): 38 to 391 s each on 16 vCPUs (AMD EPYC).", "a search for a fragment's poses with the learned potential PET-MAD (78 atoms): 183 s on 16 vCPUs (AMD EPYC).", "a search for a step's saddles with the learned potential PET-MAD, 2 runs (78 to 90 atoms): 460 to 1,657 s each on 16 vCPUs (AMD EPYC).", "a search for a fragment's poses among spectators with the learned potential PET-MAD (90 atoms): 368 s on 16 vCPUs (AMD EPYC).", "rev-vdW-DF2 search for a saddle and its ends in our DFT code, with the learned potential PET-MAD choosing the steps, 3 runs (90 atoms): 158 to 747 s each on 16 vCPUs (AMD EPYC).", "r²SCAN+rVV10 single point on a slab in our DFT code, with a search for lower electronic states, 2 runs (84 to 90 atoms): 100 to 178 s each on 16 vCPUs (AMD EPYC).", "optB88-vdW single point on a slab in our DFT code, with a search for lower electronic states, 2 runs (84 to 90 atoms): 45 to 66 s each on 16 vCPUs (AMD EPYC).", "RPBE single point on a slab in our DFT code, with a search for lower electronic states, 2 runs (84 to 90 atoms): 46 to 56 s each on 16 vCPUs (AMD EPYC, Intel Xeon).", "rev-vdW-DF2 force constants of an adsorbate by finite differences in our DFT code (90 atoms): 501 s on 16 vCPUs (Intel Xeon)."]}